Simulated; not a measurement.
{"formula": "LuSF", "space_group": "R-3m", "property": "Bader charges", "method": {"name": "r²SCAN, with Bader's analysis of the density", "program": "our DFT code", "known_error": "In our tests on over 100 crystals, our DFT code's and VASP's mean charges of an element differed by 0.01 e in the median, and by about 0.3 e at most, in perchlorates, where our DFT code's match a calculation with all the electrons."}, "notes": ["Sites are numbered by element in the order of the structure's list, and are given only where an element's atoms differ by 0.05 e or more.", "A Bader charge is not an oxidation state: in a salt it's usually smaller, and in an alloy it also counts how the atoms share the space.", "Our own script averages the atoms' charges, and gives any maximum of the density on a bond between two like atoms of a non-metal or metalloid to those atoms.", "The remaining notes are on the crystal's structure and ground state.", "A real form can lie above another if it is made at high pressure or temperature. DFT can also misrank two forms, as r²SCAN puts rutile above anatase, and hcp Co above bcc.", "The gap in r²SCAN is typically 20 to 30% too narrow, by our tests."], "caution": "The crystal's structure or ground state is in some doubt; see the notes after the results.", "values": {"mean_charges_e": {"Lu": 2.15, "S": -1.34, "F": -0.81}, "charges_of_unlike_sites_e": {"Lu1": 2.3, "Lu2": 2.01}, "mean_basin_volumes_Å3": {"Lu": 12.9, "S": 29.4, "F": 12.5}}, "structure": {"cell": {"a": 3.913, "c": 24.841}, "sites": [["Lu", "3a", 0, 0, 0], ["Lu", "3b", 0, 0, 0.5], ["S", "6c", 0, 0, 0.1088], ["F", "6c", 0, 0, 0.3189]], "relaxed_in": "r²SCAN", "starting_structure": "a measured one from the Crystallography Open Database"}, "ground_state": {"method": "r²SCAN", "program": "our DFT code", "energy_above_hull_meV_per_atom": 22, "magnetic_order": "none"}, "notes_on_the_results": {"notes": ["The remaining notes are on the crystal's structure and ground state.", "The crystal lies 22 meV per atom above another structure of this formula, one from our own calculations in space group Pnma."]}, "run_times": {"this_property": ["Our DFT code, r²SCAN single point with Bader charges (6 atoms, 432 k-points): 8 s on 4 vCPUs (AMD EPYC)."]}}